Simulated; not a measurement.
{"property": "binding of a point defect to a dislocation", "host": "Ge", "host_structure": "diamond-cubic", "dislocation": "Lomer edge dislocation", "burgers_vector": "1/2⟨110⟩, 4.02 Å long", "line": "⟨110⟩", "glide_plane": "{001}", "form": "5/7 ring (rings as seen along the line)", "defect": "interstitial Ni", "series": ["Interstitials at the Lomer edge dislocation in Ge, by defect", "Interstitial Ni at the dislocations of Ge, by dislocation", "Interstitial Ni at the Lomer edge dislocation in diamond-cubic elements, by host"], "definition": "The defect's energy in the perfect crystal less that at its best place found at the core, each over the same cell without it, so that a positive value means attraction. The defect is defined by the atoms added and removed, and may take any shape. The main value has the Fermi level 12% of the way up each method's own gap, which is about as near to the middle as the clean cores stay neutral in HSE06, and on each side the charge that HSE06 makes stable there, among those found. The cores' own bands keep their filling.", "cell": "A periodic cell of 560 atoms, 16.1 Å long along the line, has two straight dislocations of opposite sign. Each lies 20 Å from the nearest other, and the cell was strained to cancel its mean stress, except along the line. One dislocation takes the defect.", "method": "Plane-wave PAW DFT in our DFT code, at 0 K, with no vibrations or spin–orbit coupling. Every run has a cutoff of 330 eV (the middle of its fade, and below the program's default for many elements), with our DFT code's larger frozen core for Ge, and Gaussian smearing of 0.01 eV. r²SCAN relaxed the structures, at its own lattice. The values in HSE06 and a dielectric-dependent r²SCAN hybrid (5.6% exact exchange, which is 1/ε∞ in r²SCAN) are single points on those. Each supercell's energy follows our DFT code's search for lower electronic states, magnetic ones included. The reference is a perfect supercell of 576 atoms with the same length along the line. Forces are under 0.02 eV/Å, at the k-point (¼, ¼, ¼). Charged cells have Kumagai and Oba's correction, with r²SCAN's static permittivity (a mean of 17.7), and the two cells are aligned by the potential at the atoms farthest from the cores. A charge counts only where our own test finds its carriers bound to the defect, and not spread through the cell or along a core. A carrier that only a hybrid's own relaxation would trap is missed.", "search": "At the core the learned potential PET-OMat made 96 relaxations, from unlike hollows and other places and from random leaps. At each charge of the main search another learned potential relaxed 76 starts. In 48 more in all, the interstitial had changed places with a near atom. DFT relaxed 8 structures: the lowest of those, and at other charges its own lowest. The perfect crystal was searched likewise, with 7 in DFT.", "known_errors": "This kind of calculation missed its small check against measurements. In Si, r²SCAN binds neutral O 44% and neutral B 90% more strongly than measured, and neutral Au 53% more weakly, though measurements average over sites. A weaker check of sites, mostly against images of nitride alloys, passed with 9 of 10: in eight cases in GaN, AlN and diamond (four from one experiment) r²SCAN puts the solute on the observed side of the core, as its size alone would, and in GaN it picks the dislocation that gathers more Al, but not the one that gathers more Mg. Binding energies in other hosts, and the charge levels, are unchecked. In 15 repeats, a cell with 1.8 times the atoms changed r²SCAN's binding by 0.025 eV (3%) on average, and by up to 0.08 eV (20%) for a charged dopant in GaAs. In 5, a longer line changed it by 0.016 eV (1%) on average. In 29 random cases, two searches from different seeds, one twice as wide and neither with exchanges of atoms, gave main values within 0.05 eV in 25. For a vacancy and an interstitial in SiC they differed by 0.6 and 0.7 eV (19 and 66%). In 6 cases the energy at some charge differed by over 0.1 eV, so the other charges and the levels are less sure. On 67 bindings in 14 semiconductors, r²SCAN in VASP differed by 0.024 eV (2%) on average, and at most by 0.18 eV (43%), for Cu in InP. That leaves out five in which VASP ended in another spin state, and those in which it gave no value. In 58 tests of r²SCAN, PBEsol and RPBE on small cells, these settings gave forces within 0.5% of those at 600 eV with the default cores.", "doubts": ["Some of these results are doubtful; see the notes after them."], "charge": {"at_the_core": 0, "in_the_perfect_crystal": 0}, "binding_energy_eV": {"r²SCAN": 0.61, "HSE06": 0.54, "dielectric-dependent r²SCAN hybrid": 0.6}, "by_charge": {"+2": {"r²SCAN at the core": "leaves holes in a band", "r²SCAN in the perfect crystal": "not calculated"}, "0": {"r²SCAN at the core": "5 Ge at 2.33–2.54 Å, 0.0 μB", "r²SCAN in the perfect crystal": "6 Ge at 2.40–2.41 Å, 0.0 μB", "binding_eV": {"r²SCAN": 0.61, "HSE06": 0.54}}, "−1": {"r²SCAN at the core": "not calculated", "r²SCAN in the perfect crystal": "5 Ge at 2.18–2.42 Å, 1.0 μB, and metastable, as freeing carriers to a band gains 1.29 eV"}, "−2": {"r²SCAN at the core": "leaves electrons in a band", "r²SCAN in the perfect crystal": "5 Ge at 2.15–2.35 Å, 0.0 μB, and metastable, as freeing carriers to a band gains 1.25 eV"}}, "charge_levels": {"about": "Transitions between the charges that count, in eV above the perfect crystal's valence edge, so with no shallow, hydrogen-like ones. HSE06 has only the charges that r²SCAN makes stable, or nearly so, in or near its gap, at the core or in the crystal. The core's are given only within the window in which the clean core stays neutral, as judged by the clean array's bands and by opening a bond to trap two carriers.", "HSE06": {"crystal's_gap": 0.77, "in_the_perfect_crystal": "none found", "window": [0.05, 0.14], "at_the_core": "none found", "binding_eV_with_the_Fermi_level_at_the_window's_ends": [0.54, 0.54]}}, "by_place": {"about": "r²SCAN's binding at each unlike place that it relaxed, with the charge 0 there and in the perfect crystal. ", "columns": ["x from the core's middle (Å)", "y", "the clean site's volume (% over the crystal's)", "nearest atoms", "binding (eV)"], "rows": [[-1.0, -2.4, 13.9, "5 Ge at 2.33–2.54 Å", 0.61], [4.9, -0.9, 5.3, "5 Ge at 2.32–2.53 Å"], [3.3, -2.5, 7.6, "6 Ge at 2.38–2.42 Å", 0.44], [-1.1, -5.3, 11.5, "6 Ge at 2.38–2.67 Å", 0.37], [7.1, 1.7, 1.0, "5 Ge at 2.30–2.60 Å", 0.3], [7.2, -0.4, 2.7, "5 Ge at 2.27–2.49 Å", 0.26]]}, "structures_in_r²SCAN": {"about": "Of the main states. Atoms are given in Å from the guest, with z along the line, and at the core y normal to {001}. The crystal's nearest neighbours are 2.46 Å apart. An interstitial's clean site is the six nearest atoms of the clean cell. A Löwdin charge depends on its basis, and suits only a comparison of the two places.", "clean_core": {"period_ang": 4.02, "in_8.03_ang_of_line": {"rings_of_3_4_5_or_7_atoms": {"5": 4, "7": 4}, "atoms_without_their_four_usual_neighbours": {}}, "shortest_and_longest_bonds_ang": {"Ge–Ge": [2.37, 2.69]}, "least_and_greatest_bond_angle_deg": [97, 129]}, "at_the_core": {"ang_from_the_core's_middle": 2.6, "side": "away from the extra half-plane (stretched)", "clean_site's_Voronoi_volume_percent_over_the_crystal's": 13.9, "electron's_potential_energy_at_the_clean_site_over_the_far_atoms'_eV": -0.19, "nearest_atoms": "5 Ge at 2.33–2.54 Å", "host_atoms_that_moved_over_0.3_bonds": 0, "Lowdin_charge_e": 0.52, "moment_added_to_the_cell_muB": 0.0, "atoms": ["Ni 0.00 0.00 0.00", "Ge 1.17 -0.50 -1.96", "Ge 1.16 -0.50 1.97", "Ge 1.01 -2.16 0.01", "Ge -1.50 0.84 -1.85", "Ge -1.49 0.84 1.88", "Ge -2.00 2.36 0.01", "Ge -1.11 -3.57 0.01", "Ge -3.27 -2.19 0.01", "Ge -3.43 -0.70 -1.97", "Ge -3.43 -0.70 2.00", "Ge 3.43 0.82 -2.00", "Ge 3.43 0.82 2.02", "Ge -0.31 4.10 0.01", "Ge 3.78 2.24 0.01"]}, "in_the_perfect_crystal": {"nearest_atoms": "6 Ge at 2.40–2.41 Å", "host_atoms_that_moved_over_0.3_bonds": 0, "Lowdin_charge_e": 0.49, "moment_added_to_the_cell_muB": 0.0, "relaxation_volume_from_the_cell's_pressure_ang3": 7.5, "atoms": ["Ni 0.00 0.00 0.00", "Ge -1.20 2.08 0.00", "Ge 0.02 1.26 -2.05", "Ge 1.20 -2.08 0.00", "Ge 0.02 1.26 2.05", "Ge -0.02 -1.26 2.05", "Ge -0.02 -1.26 -2.05", "Ge -3.46 -1.23 0.00", "Ge 3.47 1.23 0.00", "Ge -3.50 1.24 0.00", "Ge -2.34 -2.06 2.02", "Ge -2.34 -2.06 -2.02", "Ge 2.34 2.06 2.02", "Ge 2.34 2.06 -2.02", "Ge 3.51 -1.24 0.00"]}}, "notes_on_the_results": {"doubts": ["In r²SCAN the clean cell would itself take up charge at that Fermi level, so the neutral line isn't the true reference there.", "Our DFT code warned of gap_may_close in HSE06 and the dielectric-dependent r²SCAN hybrid.", "So whatever happens over about 5 Å from a core may owe more to the cell than to a lone dislocation."]}, "run_times": ["r²SCAN relaxation of the host alone in the dipole's cell, with a search for lower electronic states, in our DFT code (560 atoms): 370 s on 32 vCPUs (AMD EPYC).", "a search of a defect's sites and shapes, with the learned potential PET-OMat, 2 runs (560 to 576 atoms): 245 to 295 s each on 16 vCPUs (AMD EPYC, Intel Xeon).", "r²SCAN relaxation of the defect in the dipole's cell, with a search for lower electronic states, in our DFT code, 8 runs (561 atoms): 43 to 58 s each on one H100.", "relaxations with a learned potential, and not DFT, 9 runs (561 to 577 atoms): 4 to 18 s each on one shared H100.", "HSE06 single point of the defect in the dipole's cell, with a search for lower electronic states, in our DFT code, 2 runs (561 atoms): 66 to 70 s each on one H100.", "HSE06 single point of the host alone in the dipole's cell, with a search for lower electronic states, in our DFT code (560 atoms): 45 s on one H200.", "r²SCAN relaxation of carriers that the clean core traps, in the dipole's cell, with a search for lower electronic states, in our DFT code, 2 runs (560 atoms): 383 to 656 s each on 32 vCPUs (AMD EPYC).", "dielectric-dependent r²SCAN hybrid single point of the defect in the dipole's cell, with a search for lower electronic states, in our DFT code (561 atoms): 77 s on one H100.", "dielectric-dependent r²SCAN hybrid single point of the host alone in the dipole's cell, with a search for lower electronic states, in our DFT code (560 atoms): 55 s on one H200.", "r²SCAN relaxation of the host alone in the perfect supercell, with a search for lower electronic states, in our DFT code (576 atoms): 359 s on 32 vCPUs (AMD EPYC).", "r²SCAN relaxation of the defect in the perfect supercell, with a search for lower electronic states, in our DFT code, 7 runs (577 atoms): 38 to 73 s each on one H100.", "HSE06 single point of the defect in the perfect supercell, with a search for lower electronic states, in our DFT code (577 atoms): 68 s on one H100.", "HSE06 single point of the host alone in the perfect supercell, with a search for lower electronic states, in our DFT code (576 atoms): 46 s on one H200.", "dielectric-dependent r²SCAN hybrid single point of the defect in the perfect supercell, with a search for lower electronic states, in our DFT code (577 atoms): 77 s on one H100.", "dielectric-dependent r²SCAN hybrid single point of the host alone in the perfect supercell, with a search for lower electronic states, in our DFT code (576 atoms): 62 s on one H200."]}